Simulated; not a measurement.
{"formula": "CrFeRh2", "space_group": "Pmmm", "property": "orbital make-up of the electronic states", "method": {"name": "r²SCAN, with Löwdin's projections of the states", "program": "our DFT code", "known_error": "In our tests on 61 crystals, our DFT code and VASP agreed within 0.05 eV on a centre and 1 point on a share nine times in ten, but another choice of orbitals often changes a share by 10 to 60% of itself, and typically moves a centre by 0.1 eV, or by 0.3 for an early metal's d and 0.7 for a metal's p."}, "notes": ["Our DFT code projects the states on free atoms' orbitals, made orthogonal by Löwdin's method, and our own script averages over energy, so counts and shares are approximate.", "A shell's centre is the mean energy of the middle 80% of its filled states, over all its element's atoms, and its marks are the means around their 10% and 90% points. Its count includes its share of the bonds, so a formally empty shell has one too.", "Energies are from the Fermi level, and states are counted down to −12 eV, or −17 for Cr 3d. A shell may have gaps between its marks, so its centre is a mean and needn't be a level. Weight in a distant band can pull a mark far out, and the centre too.", "Densities of states are of both spins, and are converged to about 5%, except beside narrow peaks and in dips. Those at the Fermi level are averaged over about 0.1 eV, so beside a steep edge they take in its tail.", "The rest of the states lies in shells that aren't named, such as most elements' outer s, or in no orbital, as between the atoms. Most metals' empty p shells aren't projected on, so their neighbours' counts and shares take in part of that weight.", "The remaining notes are on the crystal's structure and ground state.", "r²SCAN puts the magnetic metals Cr, Fe and Co too low in energy beside many of their compounds, so one that has been made can seem unstable, most of all where that element is among its competing phases.", "r²SCAN can give a metal moments that are too large, or that the real one lacks, and can choose the wrong order."], "caution": "The crystal's structure or ground state is in some doubt; see the notes after the results.", "values": {"filled_shells": {"Cr 3d": {"electrons_per_atom": 4.9, "centre_eV": -2.2, "lower_mark_eV": -4.6, "upper_mark_eV": -0.5}, "Fe 3d": {"electrons_per_atom": 6.4, "centre_eV": -3.75, "lower_mark_eV": -5.3, "upper_mark_eV": -1.1}, "Rh 4d": {"electrons_per_atom": 8.3, "centre_eV": -2.98, "lower_mark_eV": -5.1, "upper_mark_eV": -0.9}}, "states_at_the_fermi_level_per_eV_per_atom": 0.57, "mean_states_per_eV_per_atom_in_ranges_from_the_fermi_level": {"−1.5 to 0 eV": 1.14, "−0.3 to 0 eV": 0.71, "0 to 0.3 eV": 0.63, "0 to 1.5 eV": 1.05}, "shares_at_the_fermi_level_percent": {"Rh 4d": 43, "Cr 3d": 25, "Fe 3d": 18, "the rest": 13}, "states_at_the_fermi_level_per_eV_per_atom_of_its_element": {"Cr 3d": 0.58, "Fe 3d": 0.42, "Rh 4d": 0.49}}, "structure": {"cell": {"a": 2.73, "b": 3.561, "c": 5.451}, "sites": [["Cr", "1a", 0, 0, 0], ["Fe", "1c", 0, 0, 0.5], ["Rh", "2t", 0.5, 0.5, 0.2545]], "relaxed_in": "r²SCAN", "starting_structure": "a calculated one from the Alexandria database"}, "ground_state": {"method": "r²SCAN", "program": "our DFT code", "energy_above_hull_meV_per_atom": 35, "magnetic_order": "antiferromagnetic"}, "notes_on_the_results": {"notes": ["Within 1.5 eV of the Fermi level the density of states, per eV and atom and averaged over about 0.1 eV, is highest (2.05) at +0.95 eV. It stays above half of that from +0.73 to +1.33 eV. Within 1.5 eV of the Fermi level it is lowest (0.57) at +0.05 eV.", "The remaining notes are on the crystal's structure and ground state.", "Another structure of this formula, one from OQMD in space group I4/mmm, lies 15 meV per atom below the crystal."]}, "run_times": {"this_property": ["Our DFT code, r²SCAN single point with density of states (8 atoms, 490 k-points, 2,592-point k-mesh for the density of states, spin-polarised): 30 s on 16 vCPUs (AMD EPYC)."]}}